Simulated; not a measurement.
{"formula": "NaSbS2", "space_group": "C2/c", "property": "point defect", "of": {"defect": "interstitial S"}, "method": {"name": "DD-RSH-CAM supercell at one k-point, with the atoms held where r²SCAN left them after a search in PBEsol, and corrected for its size", "program": "VASP 6.6.1, with our DFT code for the band gap and the permittivities, our DFT code for the step to the valence-band top, and pydefect 0.10.1 for the correction", "known_error": "This sort of defect wasn't checked systematically, but donors' levels deeper than 0.1 eV were 0.4 eV from measured ones on average, and anion vacancies' 0.2 eV. Any check of this hybrid's levels against measurement, here or in the notes, used r²SCAN's step from the supercell's highest filled level to the valence-band top. None was repeated with the hybrid's own step, which is used here. That step is calculated in our DFT code, and is taken to be the same in VASP."}, "notes": ["Charges from 0 to −2 were calculated, in a supercell of 48 atoms whose images lie 10.8 Å apart. There, at one mean-value k-point, away from Γ, VASP relaxed nine defect structures with PBEsol, and then, with r²SCAN, the best at each charge that the defect held. A relaxation stops, often at its first step in the second functional, once it is predicted to gain under 4 meV more in the first or 8 meV in the second, and that gain is counted. One that runs out of steps may have up to 50 meV left. The size correction (after Kumagai and Oba) uses a static permittivity of 9 to 54 by axis.", "Only its likeliest places were calculated, so a lower one may have been missed. Only the nearest neighbours are listed, so longer bonds may be left out.", "The remaining notes are on the crystal's structure and ground state.", "The gap in r²SCAN is typically 20 to 30% too narrow, by our tests."], "caution": "Some of these results are doubtful; see the notes after them.", "structure": {"cell": {"a": 8.285, "b": 8.328, "c": 6.863, "beta": 124.58}, "sites": [["Na", "4e", 0, 0.1343, 0.25], ["Sb", "4e", 0, 0.6015, 0.25], ["S", "8f", 0.2213, 0.4114, 0.2407]], "relaxed_in": "r²SCAN", "starting_structure": "a measured one from the Crystallography Open Database"}, "values": {"host_band_gap_eV": 1.82, "stable_charges": [0, -2], "further_charges_may_be_stable": true, "transition_levels": [{"charges": "0/-2", "above_valence_band_eV": 1.23, "below_conduction_band_eV": 0.59}]}, "ground_state": {"method": "r²SCAN", "program": "our DFT code", "energy_above_hull_meV_per_atom": 0, "magnetic_order": "none"}, "notes_on_the_results": {"notes": ["VASP then ran DD-RSH-CAM on three of the defect's structures and on the perfect cell, with the atoms held. Those are the states that were stable in r²SCAN or might become so, and the hybrid hasn't tested any other charge. The valence-band top is the perfect cell's highest level, moved by DD-RSH-CAM's own step from its k-point to the true top, and the gap of 1.8 eV is DD-RSH-CAM's by our DFT code. These values leave out spin–orbit coupling, which narrows the ground state's gap by 0.05 eV. The step from the perfect cell's highest filled level to the valence-band top is 0.33 eV, by two DD-RSH-CAM runs in our DFT code on r²SCAN's structures: the perfect supercell at its one k-point, and the crystal's own cell on a k-mesh. Having only one k-point shifts that level, usually downwards through the exact exchange, and counting the step from it cancels that error. DD-RSH-CAM's share of exact exchange falls from 100% at short range to 15% at long range, which is the inverse of the crystal's electronic permittivity, and is half way between at 0.4 Å.", "As the Fermi level rises through the gap, the defect's charge goes from 0 to −2. (0/−2) lies 1.23 eV above the valence-band top and 0.59 eV below the conduction-band bottom. It takes more than one electron at once (negative U), and there the charge −1 lies 0.70 eV higher. No positive state was found to be stable in the gap.", "Counting from the valence-band top, the study from r²SCAN's energies, in HSE06's gap of 1.6 eV, has (0/−2) at 1.08 eV. That puts (0/−2) 0.49 eV below HSE06's conduction-band bottom.", "At a charge of −2, it has 1 Sb at 2.33 Å, 1 S at 2.74 Å and 2 Na at 2.85 to 2.96 Å, and one S atom has moved 1.0 Å away from it. At a charge of 0, it has 1 S at 2.04 Å, and 2 S atoms have moved 0.7 Å away from it.", "At a charge of −2, DD-RSH-CAM leaves a force of 1.3 eV/Å, net of any in the perfect cell, on an atom, so that state might gain up to some tenths of an eV by relaxing.", "No run was made at a positive charge, since the search stops where PBEsol shows no level of the defect's own for more holes, so such a state isn't ruled out.", "The remaining notes are on the crystal's structure and ground state.", "The crystal's relaxation began in space group P-1 with 8 atoms in the primitive cell, and ended within 0.03 Å of the higher symmetry of space group C2/c."]}, "run_times": {"this_property": ["Our DFT code, r²SCAN DFPT permittivity and Born charges with their ground state (8 atoms, 150 k-points, 448-point k-mesh for the density and further k-points of its own for the field's response): 2.5 min on 16 vCPUs (AMD EPYC).", "Our DFT code, RPA@r²SCAN dielectric matrix at one q-point with its ground state (8 atoms, 4 k-points, 813 empty bands, 150 eV screening cutoff): 19 s on 16 vCPUs (AMD EPYC).", "Our DFT code, DD-RSH-CAM single point (8 atoms, 100 k-points): 2.0 min on 16 vCPUs (AMD EPYC).", "Our DFT code, DD-RSH-CAM's screened stand-in single point with band energies (8 atoms, 100 k-points, bands at 2 k-points): 2.7 min on 16 vCPUs (Intel Xeon).", "Our DFT code, r²SCAN single point, 2 runs (8 atoms): 5 s (4×4×4 k-mesh) and 21 s (240 k-points) on 4 vCPUs (Intel Xeon 6975P-C).", "Our DFT code, r²SCAN single point with band energies, 2 runs (8 atoms): 7 s (100 k-points, bands at 4 k-points) and 15 s (4×4×4 k-mesh, bands at 198 k-points) on 4 vCPUs (Intel Xeon 6975P-C).", "Our DFT code, HSE06 single point with band energies (8 atoms, 100 k-points, bands at 2 k-points): 1.7 min on 16 vCPUs (AMD EPYC).", "Our DFT code, r²SCAN DFPT Γ-point phonons, permittivity and Born charges with their ground state (8 atoms, 150 k-points, 448-point k-mesh for the density and further k-points of its own for the field's response): 2.0 min on 16 vCPUs (AMD EPYC).", "pydefect, finite-size charge corrections, 8 runs: 2 to 3 s each on 4 vCPUs (AMD EPYC), summing to 21 s.", "Our DFT code, DD-RSH-CAM single point of the perfect supercell for the step to the valence-band top (48 atoms, 1 k-point): 12 s on 16 vCPUs (Intel Xeon).", "Our DFT code, DD-RSH-CAM single point with band edges for the step to the valence-band top (8 atoms, 125 k-points): 26 s on 16 vCPUs (Intel Xeon).", "Its runs, timed or not, include those on the perfect crystal, and the semilocal search for the defect's structures."]}}